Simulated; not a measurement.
{"title": "Diffusion of Bi through ordered TiTaN₂, by N vacancies", "series": ["Bi in conducting nitrides, on a non-metal's site", "Guests in ordered TiTaN₂, on the N site"], "method": "Plane-wave PAW DFT in our DFT code, in a neutral periodic cell of the ideal crystal, of fixed size, at 0 K, with no zero-point energy or spin–orbit coupling. The learned potential PET-OMat-S 1.0 proposed starting structures, and gives none of the values. r²SCAN relaxed them with quicker settings: a 2×2×2 k-mesh, a smearing of 0.2 eV, coarser grids, larger cores for a host's late metals, and plane waves that fade out around 390 eV. r²SCAN's energies are single points at those structures, on a 6×6×6 mesh (interpolated from a coarser one) with that cutoff at 510 eV and a search for lower electronic and magnetic states, and are extrapolated from a smearing of 0.1 eV to none. PBEsol, RPBE and optB86b-vdW gave single points on the coarse mesh, with spin only where r²SCAN has moments and with those structures stretched to each one's own lattice, and take r²SCAN's correction for the mesh. Tantalum has 13 valence electrons.", "search": "The potential found 24 forms and tried 102 paths between them. r²SCAN then made 22 relaxations, screened the saddles that could matter by single points, and made 21 climbing-image elastic bands, from bent starts. No saddle's vibrations were calculated. The search allows one vacancy, within 5.5 Å of the guest, and at most one host atom on a wrong site, so it leaves out clusters of vacancies. This is diffusion through the perfect lattice, while in a real film grain boundaries are often much faster.", "definitions": "The migration barrier is the highest saddle of the lowest path found on which the guest can travel without end, over the defect's lowest form. The pair has to travel as a whole, so the vacancy must also get round the guest, or leave it and come back. A binding energy is positive where the two attract. The activation energies are the highest saddle over the lone guest on its site, with and without the cost of making the vacancy, and hold at low temperature while few guests are paired. But where a vacancy costs less than the binding energy, most guests on these sites are paired in equilibrium, so the one with equilibrium vacancies counts from the pair, and equals the migration barrier. Clusters aren't allowed for. A guest that prefers another sort of site has to pay that difference too. A removed host atom joins its own pure element (hexagonal close-packed Ti; body-centred cubic Ta; N₂ gas), so energies for different sites aren't for one equilibrium. A relaxation volume is by how much the defect would swell the crystal at a fixed shape (which the bulk modulus also assumes), and directions are on the conventional cell's three axes.", "known_errors": "Against measurements, the main method's activation energies with equilibrium vacancies, taken at a pure element's chemical potential or midway between the two and not at these records' narrower limits, were 51% off on average (2.25 eV, and at worst 101% too high, for Mo in MoSi₂) for 10 cases in TiC, ZrC, NbC, NiAl, MoSi₂, TiSi₂, CoSi₂ and TiN, and 9 were too high. That misses our mark for the values. The other functionals erred alike. The cell's size and the search's limits explain a part. The rest, which wasn't tested, is probably that real samples are off stoichiometry, and diffuse by clusters of defects or along boundaries. So diffusion in a real film may be many decades faster. The barrier wasn't checked apart from the other terms. In tests, a final mesh 1.6 times as dense moved 9 barriers by 0.01 eV on average (0.4% of their size, and 0.03 eV at most), and 21 vacancies' formation energies by 0.03 eV on average (1.4% of their size, and 0.13 eV at most). Cells of twice the size moved 14 barriers by 0.09 eV on average (3.0% of their size, and 0.39 eV at most), and 12 vacancies' formation energies by 0.07 eV on average (2.3% of their size, and 0.29 eV at most). VASP in our DFT code's place moved 7 barriers by 0.01 eV on average (0.3% of their size, and 0.02 eV at most), and 4 vacancies' formation energies by 0.01 eV on average (0.3% of their size, and 0.02 eV at most). The search can miss a lower path or form. Of 53 routes that a test searched again, twice as hard and with other potentials, 4 ended with a saddle or a resting form over 0.1 eV lower, and 2 with one that much higher, by up to 23% of the barrier. Binding energies are less sure in proportion. The denser mesh moved 7 of them by 0.03 eV on average (9% of their size, and 0.06 eV at most), and the larger cells moved 10 by 0.04 eV (10%, and 0.14 eV at most).", "host": {"name": "ordered TiTaN₂", "structure": "rock salt with its two metals in the γ-LiFeO₂ order, as a model of the random alloy", "space_group": "I4_1/amd (141)", "r²SCAN lattice constants, Å": [4.319, 4.319, 8.647], "r²SCAN bulk modulus, GPa": 322, "supercell": "128 sites, at least 12.22 Å from their images", "formation energy, eV per atom": {"r²SCAN": -1.5, "PBEsol": -1.53, "RPBE": -1.12, "optB86b-vdW": -1.53}, "r²SCAN mean Bader charges, e": {"Ti": 1.74, "Ta": 2.06, "N": -1.9}}, "values": {"migration barrier, eV": {"r²SCAN": 2.85, "PBEsol": 2.78, "RPBE": 2.49, "optB86b-vdW": 2.79}, "vacancy's formation energy, eV": {"against pure N": {"r²SCAN": 1.84, "PBEsol": 2.62, "RPBE": 1.51, "optB86b-vdW": 2.46}}, "activation energy with equilibrium vacancies, eV": {"against pure N": {"r²SCAN": 4.12, "PBEsol": 4.17, "RPBE": 3.18, "optB86b-vdW": 4.2}}, "binding energy of the lowest pair, eV": {"r²SCAN": 0.57, "PBEsol": 1.23, "RPBE": 0.82, "optB86b-vdW": 1.04}, "activation energy at a fixed concentration of vacancies, eV": {"r²SCAN": 2.28, "PBEsol": 1.55, "RPBE": 1.67, "optB86b-vdW": 1.75}, "r²SCAN binding energy of a pair 5.29 Å apart, partly with the quicker settings, eV": -0.03, "the path's highest hop that moves the guest": {"in which": "the guest moves 2.29 Å", "its top over the lowest pair, eV": {"r²SCAN": 1.37, "PBEsol": 1.59, "RPBE": 1.38, "optB86b-vdW": 1.55}}, "directions": "That barrier is for travel along [0 1 0] or any equivalent. A vacancy that goes further than 5.5 Å from the guest wasn't tried, and might open more directions at that barrier.", "migration barrier in all three dimensions (an upper bound), eV": {"r²SCAN": 2.88, "PBEsol": 2.9, "RPBE": 2.6, "optB86b-vdW": 2.86}, "agreement": "r²SCAN, PBEsol, RPBE and optB86b-vdW put the migration barrier from 2.49 to 2.85 eV, a spread of 13% of r²SCAN's value."}, "rates": {"about": "Each is log₁₀ of a rate in s⁻¹, as ν exp(−E/kT) with that functional's energy. ν is 15 THz, the frequency in a sine-shaped well of the limiting hop's r²SCAN height, length and mass. That leaves out the entropy and the number of equivalent hops, which can add two or more decades, and an error of 0.1 eV is 0.75 decades at 400 °C.", "one pair's passages over the highest saddle": {"100 °C": {"r²SCAN": -25.3, "PBEsol": -24.3, "RPBE": -20.5, "optB86b-vdW": -24.5}, "400 °C": {"r²SCAN": -8.1, "PBEsol": -7.6, "RPBE": -5.5, "optB86b-vdW": -7.7}, "800 °C": {"r²SCAN": -0.2, "PBEsol": 0.1, "RPBE": 1.4, "optB86b-vdW": 0.1}}}, "the lowest form, in r²SCAN": {"form": "The guest is on a site of N, 0.15 Å from its centre. Empty site: N (4.2 Å from the guest).", "guest's nearest atoms' distances, Å": {"Ti": [2.46, 2.5, 2.52], "Ta": [2.58, 2.58, 2.59], "N": [2.97, 2.99, 3.0, 3.05, 3.05, 3.08, 3.1, 3.14, 3.15, 3.17, 3.19]}, "guest's Bader charge, e": -0.87, "guest's Bader volume, Å³": 20.6, "guest's moment, μB": 0.0, "relaxation volume, Å³": 22.2, "atoms around the guest (x y z from it, Å)": "Ti -0.10 0.18 2.46; Ti -0.14 -2.49 -0.21; Ti -0.09 2.52 -0.16; Ta -0.10 0.04 -2.58; Ta 2.58 0.03 -0.09; Ta -2.58 0.05 -0.21; N 2.09 0.02 2.11; N -0.12 -2.15 2.07; N 2.08 -2.16 -0.11; N 2.09 2.21 -0.11; N -0.15 2.27 2.03; N 2.08 0.02 -2.28; N -2.30 0.02 2.08; N -0.14 -2.14 -2.29; N -2.31 -2.13 -0.10; N -0.13 2.23 -2.25; N -2.30 2.20 -0.10; N -2.27 0.02 -2.33"}, "the highest saddle, in r²SCAN": {"on a hop in which": "an atom of N moves 1.78 Å", "guest's nearest atoms' distances, Å": {"Ti": [2.45, 2.52, 2.59], "Ta": [2.53, 2.62, 2.7], "N": [2.57, 2.98, 3.01, 3.03, 3.06, 3.13]}, "guest's Bader charge, e": -0.82, "guest's Bader volume, Å³": 21.0, "guest's moment, μB": 0.0, "relaxation volume, Å³": 28.7, "atoms around the guest (x y z from it, Å)": "Ti 0.48 0.42 2.37; Ti 0.09 -2.44 -0.61; Ta -2.46 0.18 -0.59; N -0.45 -1.27 2.19; Ti 0.23 2.53 -0.51; Ta 2.56 -0.02 -0.52; Ta 0.10 0.02 -2.69; N -2.12 -2.04 -0.45; N 0.15 2.37 1.84; N 2.41 0.10 1.84; N -2.05 2.24 -0.41; N 2.26 -2.12 -0.43; N 2.31 2.16 -0.42; N 0.11 -2.15 -2.57; N -2.06 0.08 -2.66; N 0.10 2.21 -2.55; N 2.25 0.10 -2.63; Ta -2.12 -2.20 1.70; Ta -2.08 2.15 1.80"}, "path": {"about": "Energies here are r²SCAN's with the quicker settings, over form A, which is the lowest with the final ones. These hops can be repeated without end, and each round advances the guest by 2.16 Å along [0 1 0] on average.", "forms": {"A": {"energy, eV": 0.0, "form": "The guest is on a site of N, 0.15 Å from its centre. Empty site: N (4.2 Å from the guest)."}, "B": {"energy, eV": 0.56, "form": "The guest is on a site of N, 0.38 Å from its centre. Empty site: N (2.7 Å from the guest)."}, "C": {"energy, eV": 2.12, "form": "The guest is on a site of N, 0.52 Å from its centre. Empty or shared sites: Ti (1.7 Å from the guest), N (2.6 Å from the guest), N (2.7 Å from the guest). An atom of Ti (2.4 Å from the guest) lies off the sites, 1.92 Å from an atom of N. An atom of N (2.6 Å from the guest) lies off the sites, 1.94 Å from an atom of Ta."}, "D": {"energy, eV": 0.79, "form": "The guest is on a site of N, 0.28 Å from its centre. Empty site: N (2.8 Å from the guest)."}}, "hops": [{"from": "B", "to": "C", "in which": "an atom of N moves 1.63 Å", "top, eV": 2.53}, {"from": "C", "to": "D", "in which": "an atom of N moves 1.78 Å", "top, eV": 2.74}, {"from": "D", "to": "C", "in which": "an atom of N moves 1.78 Å", "top, eV": 2.74}, {"from": "C", "to": "B", "in which": "an atom of N moves 1.63 Å", "top, eV": 2.53}, {"from": "B", "to": "B", "in which": "the guest moves 2.29 Å", "top, eV": 1.34}]}, "run_times": ["r²SCAN relaxation of the perfect supercell, in our DFT code (128 atoms): 82 s on 16 vCPUs (AMD EPYC).", "r²SCAN single points at the full cutoff, on the fine mesh with a search for lower electronic states, and on the coarse mesh, in our DFT code, 2 runs (127 to 128 atoms): 733 to 827 s each on 32 vCPUs (AMD EPYC).", "single points in PBEsol, RPBE, optB86b-vdW, in our DFT code, 2 runs (127 to 128 atoms): 118 to 195 s each on 8 vCPUs (AMD EPYC).", "relaxations of a reference crystal or molecule in each functional, in our DFT code, 10 runs (1 to 8 atoms): 5 to 110 s each on 8 vCPUs (AMD EPYC).", "a search for forms and paths with the learned potential PET-OMat-S 1.0, which only proposes structures (127 atoms): 997 s on 8 vCPUs (Intel Xeon).", "a stretch of the search for the lowest path, which is many r²SCAN relaxations and elastic bands, in our DFT code (127 atoms): 605 s on one H100.", "r²SCAN single points at the full cutoff, on the fine mesh with a search for lower electronic states, and on the coarse mesh, in our DFT code, 8 runs (127 to 128 atoms): 43 to 51 s each on one H100.", "single points in PBEsol, RPBE, optB86b-vdW, in our DFT code, 2 runs (127 to 128 atoms): 11 to 41 s each on one H100.", "a search for single sites' forms with the learned potential PET-OMat-S 1.0, which only proposes structures, 2 runs (127 to 128 atoms): 72 to 426 s each on 4 vCPUs (AMD EPYC, Intel Xeon).", "r²SCAN relaxations of one site, in our DFT code, 2 runs (127 to 128 atoms): 265 to 305 s each on 8 vCPUs (AMD EPYC, AMD EPYC 9755)."]}